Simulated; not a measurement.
{"formula": "Cu2In2TeS3", "space_group": "C2", "property": "point defect", "of": {"defect": "Te on S's site", "site": ["S", "4c", 0.2498, 0.7282, 0.7255]}, "method": {"name": "r²SCAN supercell at one k-point, searched from several starting structures in PBEsol, corrected for its size, and set against HSE06's band edges", "program": "VASP 6.6.1, with our DFT code for the band edges and the permittivity, and pydefect 0.10.1 for the correction"}, "notes": ["An electron that might trap itself beside it wasn't sought. Only the nearest neighbours are listed, so longer bonds may be left out.", "The remaining notes are on the crystal's structure and ground state.", "r²SCAN puts Cu's and Ag's filled d levels too high, so such a compound's gap is typically 0.6 to 1.1 eV too narrow, and can close."], "caution": "Some of these results are doubtful; see the notes after them.", "structure": {"cell": {"a": 12.778, "b": 5.715, "c": 5.678, "beta": 116.22}, "sites": [["Cu", "4c", 0.1382, 0, 0.415], ["In", "4c", 0.1297, 0.4597, 0.8648], ["Te", "2a", 0, 0.7695, 0], ["S", "2b", 0, 0.1974, 0.5], ["S", "4c", 0.2498, 0.7282, 0.7255]], "relaxed_in": "r²SCAN", "starting_structure": "a calculated one from the Open Quantum Materials Database"}, "values": {"host_band_gap_eV": 1.04, "stable_charges": [0], "transition_levels": [], "formation_energy_with_fermi_level_at_valence_band_top_eV": {"0": 0.13}, "formation_energy_with_fermi_level_in_mid_gap_eV": 0.13, "growth_for_these_energies": {"favours_the_defect": "most", "chemical_potentials_from_elements_at_0_K_eV": {"Te": -0.51, "S": -1.05}, "in_equilibrium_with": ["the phases into which the crystal would decompose, in its place", "solid CuInS₂ from the Materials Project", "solid CuInTe₂ from the Materials Project"]}}, "ground_state": {"method": "r²SCAN", "program": "our DFT code", "energy_above_hull_meV_per_atom": 29, "magnetic_order": "none"}, "notes_on_the_results": {"notes": ["Charges from +2 to −2 were calculated, in a supercell of 48 atoms whose images lie 10.7 Å apart. There, at one mean-value k-point, away from Γ, VASP relaxed 16 defect structures with PBEsol, and then, with r²SCAN, the best at each charge that the defect held. A relaxation stops, often at its first step in the second functional, once it is predicted to gain under 4 meV more in the first or 8 meV in the second, and that gain is counted. One that runs out of steps may have up to 50 meV left. The size correction (after Kumagai and Oba) uses a static permittivity of 11.4 to 12.5 by axis, from our DFT code's perturbation theory with r²SCAN. That functional gives this crystal a direct gap of only 0.34 eV, so the permittivity is a rough one, from a coarse k-mesh that avoids the points of high symmetry. Of two sites it is on the one that is lowest at a charge of 0, by 0.15 eV in PBEsol. Its other charges were started only there, and on another site its levels may differ.", "Aligned by the mean electrostatic potential, HSE06's valence-band top lies 0.59 eV below r²SCAN's, and its conduction-band bottom 0.11 eV above r²SCAN's, whose gap is 0.35 eV with the supercell's settings. These values leave out spin–orbit coupling, which narrows the ground state's gap by 0.02 eV. Unless it is said below, a deep level stays put while those edges move, so its depth changes by that edge's shift.", "The defect is neutral at every Fermi level, with no level in the gap.", "At a charge of 0, it has 2 Cu at 2.56 to 2.59 Å and 2 In at 2.79 Å, where S had 2 Cu at 2.32 Å and 2 In at 2.53 Å.", "These energies put the crystal 29 meV per atom above its competing phases of other formulas, which is within the functional's error, so it is taken as level with them, which narrows the chemical potentials' range or fixes them."], "on_the_method": {"known_error": "This sort of defect wasn't checked systematically, but donors' levels deeper than 0.1 eV were 0.4 eV from measured ones on average, and anion vacancies' 0.6 eV; formation energies were 0.5 eV off for Schottky and Frenkel pairs, nearly all in halides, and a like calculation of neutral oxygen vacancies was 0.8 eV off."}}, "run_times": {"this_property": ["Our DFT code, r²SCAN single point (8 atoms, 48 k-points): 7 s on 4 vCPUs (Intel Xeon 6975P-C).", "Our DFT code, HSE06 single point (8 atoms, 75 k-points): 71 s on 16 vCPUs (AMD EPYC).", "Our DFT code, r²SCAN single point with band energies (8 atoms, 5×5×5 k-mesh, bands at 4 k-points): 12 s on 4 vCPUs (AMD EPYC).", "Our DFT code, r²SCAN DFPT permittivity and Born charges with their ground state (8 atoms, 48 k-points): 5.6 min on 4 vCPUs (Intel Xeon 6975P-C).", "Our DFT code, r²SCAN DFPT Γ-point phonons with their ground state (8 atoms, 48 k-points): 58 min on 4 vCPUs (Intel Xeon 6975P-C).", "pydefect, finite-size charge corrections, 12 runs: 2 to 3 s each on 4 vCPUs (Intel Xeon), summing to 28 s.", "Its runs, timed or not, include those on the perfect crystal, and any on an element, but not those behind its hull of competing phases."]}}